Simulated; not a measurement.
{"material": "amorphous Tm₀.₆Ga₀.₄O₁.₅ on InGaAs₂", "family": "amorphous insulators on silicon, germanium and other cubic channels", "design": {"channel": "InGaAs2", "host": "Tm", "guest": "Ga", "share": 0.4, "nitrogen": 0}, "what": "one cell of amorphous Tm₀.₆Ga₀.₄O₁.₅", "formula": "Ga17Tm25O63", "method": "Quenched from the melt with the learned potential PET-MAD, which also gave the vibrations, and relaxed with its cell in r²SCAN (our DFT code). The gap with vibrations is from one snapshot, so its difference from the gap at rest is noisy. A gap is at Γ. It passes over one filled level for every 20 anions, and up to as many empty ones that are spread over fewer than ten atoms. The optical permittivity is from r²SCAN in VASP.", "check_against_measurements": {"summary": "This method failed its check, against internal photoemission from one group on 12 channels and photoemission from seven groups on silicon. Between channels, a change in the insulator's conduction edge over the channel's valence edge was 0.68 eV off (root mean square), where 0.5 was allowed and predicting no change gives 0.70. A change of insulator was 0.69 eV off for electrons, against 0.64, and 0.87 for holes, against 0.92. Without silica, both were about twice as far off as predicting no change. Against internal photoemission, the conduction edges of insulators other than silica lay 0.5 eV too low on silicon, on average, and 0.5 eV too high on germanium. Barriers for holes were 0.7 eV too high on average, and Al₂O₃'s and HfO₂'s on silicon 0.9 to 2.3 eV too high. Nine of the alloy channels weren't compared, SiGe among them. The channel's gap, which the barrier for electrons subtracts, is unchecked, as are the density, the permittivity and the bonds.", "properties": {}}, "known_limit": "Where our DFT code holds a lanthanide's 4f shell in the core, it uses pslibrary's PAW files with an added f projector. That projector was set by agreement with VASP, so a repeat in VASP isn't wholly independent.", "caveats": ["The learned potential treated Tm as Lu. DFT has Tm with its 4f shell in the core, so the edges leave out any 4f levels.", "By our own rule, a cell is partly crystallised if its cations' strongest Bragg peak is over half a perfect crystal's. Glassy ones have 0.15 to 0.4 of it, and some lie between.", "The hybrid's gaps of these glasses can miss those of real films by about 2 eV either way. Silica's is 9.9 eV against a measured 8.9 (Afanas'ev and Stesmans, 2000)."], "quench_ps": 15.0, "partly_crystallised": false, "density_g_cm3": 7.752, "optical_permittivity_zz": 3.627, "gap_ev": {"r2scan": 3.544, "hse06": 4.61, "dielectric_dependent_pbe0": 5.59, "dielectric_dependent_pbe0_with_vibrations": 5.203}, "cations": {"Ga": {"anions_around": 4.353, "median_bond_angstrom": 1.87}, "Tm": {"anions_around": 6.52, "median_bond_angstrom": 2.255}}, "largest_force_left_ev_angstrom": 0.027, "structure_from_learned_potential": {"lattice_angstrom": [[11.085, 0.0, 0.0], [0.0, 11.085, 0.0], [0.0, 0.0, 11.085]], "sites_fractional": [["O", 0.5906, 0.3179, 0.1518], ["Ga", 0.404, 0.6076, 0.9709], ["Tm", 0.1161, 0.3686, 0.0138], ["Tm", 0.585, 0.1286, 0.1068], ["Ga", 0.3171, 0.8574, 0.3739], ["Ga", 0.1715, 0.083, 0.2318], ["O", 0.2388, 0.5906, 0.9724], ["O", 0.3979, 0.1337, 0.0839], ["O", 0.0449, 0.0758, 0.6364], ["O", 0.8223, 0.3282, 0.3221], ["O", 0.1377, 0.3634, 0.5641], ["O", 0.7405, 0.5603, 0.9133], ["Tm", 0.3904, 0.9281, 0.0814], ["Tm", 0.2063, 0.3467, 0.3375], ["O", 0.0144, 0.9131, 0.4462], ["Tm", 0.0895, 0.8319, 0.6091], ["Ga", 0.6904, 0.227, 0.7701], ["Tm", 0.1683, 0.6309, 0.1596], ["Ga", 0.5301, 0.715, 0.2148], ["Ga", 0.8967, 0.8234, 0.8553], ["O", 0.5278, 0.1328, 0.7163], ["O", 0.4575, 0.6263, 0.5448], ["O", 0.2399, 0.4491, 0.1701], ["O", 0.7228, 0.8194, 0.8662], ["O", 0.4597, 0.0501, 0.4673], ["Ga", 0.7883, 0.7591, 0.5892], ["Tm", 0.1343, 0.6007, 0.8104], ["O", 0.1542, 0.8153, 0.0519], ["O", 0.4779, 0.7951, 0.3597], ["Tm", 0.3923, 0.3377, 0.123], ["O", 0.5025, 0.5625, 0.2848], ["O", 0.1948, 0.2185, 0.1399], ["Tm", 0.437, 0.2888, 0.7933], ["O", 0.7795, 0.0727, 0.7996], ["O", 0.7943, 0.9202, 0.2881], ["Tm", 0.6037, 0.9743, 0.8044], ["O", 0.5556, 0.9627, 0.9802], ["Tm", 0.1118, 0.2444, 0.721], ["Tm", 0.3745, 0.033, 0.6324], ["O", 0.8778, 0.4226, 0.5867], ["O", 0.002, 0.9553, 0.8831], ["O", 0.0373, 0.4517, 0.3196], ["O", 0.591, 0.2212, 0.923], ["Tm", 0.6618, 0.394, 0.9812], ["Tm", 0.8667, 0.4756, 0.7783], ["O", 0.2783, 0.958, 0.2471], ["O", 0.093, 0.191, 0.9116], ["O", 0.9942, 0.7396, 0.2319], ["O", 0.2989, 0.5373, 0.7248], ["Tm", 0.9071, 0.1411, 0.952], ["Tm", 0.8434, 0.1305, 0.2567], ["O", 0.4652, 0.8879, 0.7108], ["O", 0.4327, 0.3559, 0.5973], ["O", 0.2737, 0.8717, 0.5372], ["Tm", 0.6557, 0.4419, 0.2745], ["Ga", 0.2869, 0.4414, 0.5919], ["O", 0.9039, 0.8441, 0.6831], ["Ga", 0.0169, 0.8708, 0.127], ["Tm", 0.8412, 0.0373, 0.619], ["O", 0.8945, 0.1421, 0.4501], ["O", 0.823, 0.3052, 0.8636], ["O", 0.712, 0.9033, 0.5517], ["Tm", 0.608, 0.9534, 0.384], ["O", 0.2615, 0.7069, 0.321], ["O", 0.0875, 0.6452, 0.617], ["O", 0.1586, 0.1542, 0.3823], ["O", 0.9482, 0.6604, 0.8624], ["O", 0.0129, 0.5214, 0.0846], ["O", 0.0519, 0.4229, 0.8205], ["O", 0.8714, 0.692, 0.4608], ["Ga", 0.0466, 0.0783, 0.4693], ["Tm", 0.3718, 0.7276, 0.6827], ["Ga", 0.6526, 0.6731, 0.8298], ["Tm", 0.0161, 0.52, 0.4957], ["O", 0.8847, 0.827, 0.0359], ["O", 0.4183, 0.7296, 0.0898], ["O", 0.1977, 0.7966, 0.7756], ["O", 0.2694, 0.5004, 0.4382], ["O", 0.9475, 0.2674, 0.1092], ["O", 0.7131, 0.6346, 0.6738], ["O", 0.5531, 0.9425, 0.1979], ["O", 0.2785, 0.9989, 0.9292], ["O", 0.7744, 0.0762, 0.0811], ["Ga", 0.1551, 0.8949, 0.9027], ["Ga", 0.8036, 0.3039, 0.4897], ["Ga", 0.9072, 0.8167, 0.3533], ["Tm", 0.7066, 0.8872, 0.0879], ["O", 0.3939, 0.2969, 0.3183], ["O", 0.6191, 0.392, 0.7647], ["O", 0.7334, 0.2041, 0.6046], ["O", 0.6832, 0.7059, 0.1515], ["O", 0.0195, 0.0237, 0.1883], ["O", 0.2863, 0.1856, 0.7167], ["Ga", 0.9267, 0.4047, 0.2027], ["Ga", 0.384, 0.6128, 0.3935], ["O", 0.7832, 0.4728, 0.1373], ["O", 0.6449, 0.3878, 0.4608], ["Ga", 0.2532, 0.1548, 0.9808], ["Tm", 0.8567, 0.632, 0.0565], ["Tm", 0.5149, 0.2314, 0.4429], ["Tm", 0.5802, 0.4906, 0.6047], ["O", 0.4884, 0.6678, 0.8346], ["O", 0.6506, 0.1372, 0.3213], ["O", 0.4859, 0.4706, 0.0027], ["O", 0.3018, 0.3112, 0.9395]]}, "structure_after_r2scan": {"lattice_angstrom": [[11.303, 0.136, -0.111], [0.136, 11.064, -0.281], [-0.111, -0.281, 11.0]], "sites_fractional": [["O", 0.5928, 0.3305, 0.1505], ["Ga", 0.4087, 0.6072, 0.9541], ["Tm", 0.1096, 0.3621, 0.018], ["Tm", 0.5887, 0.1374, 0.106], ["Ga", 0.3254, 0.8538, 0.3698], ["Ga", 0.1706, 0.0732, 0.2344], ["O", 0.2477, 0.5965, 0.9722], ["O", 0.4037, 0.1451, 0.0799], ["O", 0.0487, 0.0721, 0.6395], ["O", 0.8214, 0.3305, 0.3282], ["O", 0.1405, 0.3641, 0.5686], ["O", 0.7398, 0.5652, 0.918], ["Tm", 0.4017, 0.9337, 0.0807], ["Tm", 0.2065, 0.3368, 0.331], ["O", 0.0021, 0.9118, 0.4543], ["Tm", 0.0885, 0.8329, 0.6122], ["Ga", 0.6909, 0.2284, 0.767], ["Tm", 0.1649, 0.6307, 0.1541], ["Ga", 0.53, 0.7079, 0.2105], ["Ga", 0.8952, 0.8189, 0.857], ["O", 0.5285, 0.1368, 0.7099], ["O", 0.4513, 0.6278, 0.534], ["O", 0.2342, 0.4466, 0.1697], ["O", 0.723, 0.8235, 0.8639], ["O", 0.4614, 0.0556, 0.461], ["Ga", 0.7875, 0.7559, 0.5892], ["Tm", 0.1356, 0.6011, 0.8115], ["O", 0.1393, 0.8069, 0.0513], ["O", 0.4855, 0.8044, 0.3486], ["Tm", 0.3966, 0.3521, 0.1222], ["O", 0.4937, 0.5559, 0.2695], ["O", 0.1906, 0.2088, 0.1479], ["Tm", 0.4384, 0.2932, 0.8011], ["O", 0.7809, 0.0746, 0.794], ["O", 0.7945, 0.924, 0.2898], ["Tm", 0.6067, 0.9801, 0.7982], ["O", 0.5561, 0.9679, 0.9736], ["Tm", 0.117, 0.2437, 0.7244], ["Tm", 0.3773, 0.0367, 0.6249], ["O", 0.8821, 0.4178, 0.594], ["O", 0.9961, 0.952, 0.8903], ["O", 0.0374, 0.4417, 0.3213], ["O", 0.5984, 0.2211, 0.9214], ["Tm", 0.6646, 0.3981, 0.9806], ["Tm", 0.871, 0.4738, 0.7855], ["O", 0.2833, 0.9528, 0.2438], ["O", 0.0906, 0.1868, 0.911], ["O", 0.9894, 0.7373, 0.2311], ["O", 0.3002, 0.5457, 0.7234], ["Tm", 0.9056, 0.1383, 0.9505], ["Tm", 0.8426, 0.1287, 0.2601], ["O", 0.4623, 0.892, 0.7112], ["O", 0.4301, 0.3582, 0.6014], ["O", 0.2738, 0.8696, 0.5329], ["Tm", 0.6606, 0.4474, 0.2837], ["Ga", 0.2851, 0.4417, 0.5905], ["O", 0.9043, 0.8402, 0.6844], ["Ga", 0.0084, 0.8684, 0.1305], ["Tm", 0.8458, 0.0337, 0.6139], ["O", 0.8995, 0.1451, 0.4543], ["O", 0.8237, 0.3082, 0.8681], ["O", 0.7119, 0.9018, 0.5534], ["Tm", 0.6113, 0.9586, 0.3806], ["O", 0.2709, 0.7031, 0.3102], ["O", 0.0872, 0.6454, 0.6166], ["O", 0.1613, 0.1466, 0.3896], ["O", 0.9483, 0.6562, 0.8615], ["O", 0.0106, 0.5191, 0.0862], ["O", 0.0558, 0.4225, 0.8243], ["O", 0.8659, 0.6875, 0.4551], ["Ga", 0.0479, 0.0756, 0.4705], ["Tm", 0.3676, 0.7341, 0.6773], ["Ga", 0.657, 0.676, 0.8287], ["Tm", 0.0142, 0.5107, 0.5008], ["O", 0.8785, 0.8254, 0.0374], ["O", 0.4385, 0.735, 0.0715], ["O", 0.1966, 0.7974, 0.7781], ["O", 0.2621, 0.498, 0.4367], ["O", 0.9465, 0.2632, 0.1109], ["O", 0.7148, 0.6344, 0.6711], ["O", 0.5582, 0.9593, 0.1943], ["O", 0.2692, 0.9941, 0.9454], ["O", 0.7747, 0.0744, 0.0797], ["Ga", 0.1486, 0.8937, 0.911], ["Ga", 0.7998, 0.3035, 0.495], ["Ga", 0.9002, 0.8135, 0.355], ["Tm", 0.7018, 0.8878, 0.083], ["O", 0.396, 0.3042, 0.3175], ["O", 0.6192, 0.3906, 0.7668], ["O", 0.7334, 0.2014, 0.6014], ["O", 0.6842, 0.7092, 0.16], ["O", 0.0176, 0.0204, 0.2003], ["O", 0.2907, 0.1868, 0.7196], ["Ga", 0.9227, 0.4007, 0.208], ["Ga", 0.3768, 0.5965, 0.3847], ["O", 0.7849, 0.4756, 0.1455], ["O", 0.643, 0.395, 0.4702], ["Ga", 0.2543, 0.1552, 0.9874], ["Tm", 0.8575, 0.6329, 0.0685], ["Tm", 0.5156, 0.2365, 0.4442], ["Tm", 0.5695, 0.4978, 0.6177], ["O", 0.4962, 0.6567, 0.8162], ["O", 0.6545, 0.1457, 0.3253], ["O", 0.4807, 0.4616, 0.9798], ["O", 0.2937, 0.3098, 0.9444]]}, "run_times": ["r²SCAN and HSE06 on the channel's crystal in our DFT code (8 atoms): 279 s on 16 vCPUs (AMD EPYC).", "melt, quench and vibrations of the glass with PET-MAD, 6 runs (105 atoms): 3,991 to 8,669 s each on 4 vCPUs (AMD EPYC).", "r²SCAN relaxation of the glass in our DFT code, 6 runs (105 atoms): 223 to 891 s each on 16 vCPUs (AMD EPYC, Intel Xeon).", "levels of the glass in our DFT code, once with HSE06 and twice with dielectric-dependent PBE0, 6 runs (105 atoms): 265 to 707 s each on 16 vCPUs (AMD EPYC, Intel Xeon).", "melt and quench of the insulator on the channel with PET-MAD, 10 runs (250 atoms): 590 to 1,364 s each on 16 vCPUs (AMD EPYC, Intel Xeon).", "r²SCAN relaxation of the stack in our DFT code, 10 runs (250 atoms): 371 to 1,033 s each on 16 vCPUs (AMD EPYC, Intel Xeon)."]}